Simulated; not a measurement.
{"material": "amorphous Ta₀.₆Ti₀.₄O₂.₃ on monolayer MoTe₂", "family": "amorphous insulators on monolayer channels", "design": {"channel": "MoTe2", "host": "Ta", "guest": "Ti", "share": 0.4, "nitrogen": 0}, "what": "one periodic stack of amorphous Ta₀.₆Ti₀.₄O₂.₃ and monolayer MoTe₂, with two interfaces", "formula": "Mo12Ta24Ti16H8O96Te24", "method": "A stack is periodic, with one perfect trigonal prismatic sheet of 12 formula units between the two faces of a film of the insulator. The film was melted and quenched alone by the learned potential PET-MAD, with every mass set to 25 u, and four hydrogens on each face, which extra anions balance (two H₂O in an oxide). Restraints kept it within 21 Å, the anions apart, and each hydrogen on an anion near its face. That potential, with D3's dispersion, laid the sheet on the film and set the stack's height. Then r²SCAN+rVV10 relaxed its atoms for up to about eight steps at Γ, and r²SCAN at one other k-point lined up the sheet and the film's middle by the potentials at their atoms. The insulator's edges are medians over 6 cells of the glass alone, which PET-MAD quenched and r²SCAN relaxed. They are from PBE0 with 1/ε∞ of exact exchange, in one snapshot of PET-MAD's zero-point and 300 K vibrations. The sheet is cut from the 2H crystal, as r²SCAN+rVV10 relaxes that. Its edges are the free sheet's in HSE06, each moved as spin–orbit coupling moves r²SCAN's. The code is our DFT code, but for the crystal, the spin–orbit shifts and the glass's ε∞, which are VASP's.", "check_against_measurements": {"summary": "This method failed its check, against 20 barriers for holes by photoemission on MoS₂ and WS₂ of one or more layers. A change of insulator was 1.31 eV off (root mean square), where 0.5 was allowed and predicting no change gives 1.28. The values were 1.0 eV off, and the worst, one each of TiO₂ and ZnO, 2.5 eV. Three changes of channel on silica were 0.95 eV off, against 0.57. Six conduction edges by internal photoemission were from 0.4 eV too low to 1.4 eV too high. These figures are from before hydrogen was tethered to the anions in the melt. The channel's gap, which the barrier for electrons subtracts, is unchecked, as are the density, the permittivity and the bonds.", "properties": {}}, "caveats": ["The barriers rest on the dipoles of the film's faces, which the potential and the assumed amount of hydrogen set, and the standard errors leave that out. The potential feels no long-range field, and nothing keeps a film unpolarised. So a stack's barriers are for the film's middle, between faces whose own can differ by 2 eV. An insulator that is grown on a sheet may meet it quite differently, and its screening of the sheet's gap isn't included.", "A stack has a gap if r²SCAN gives it over 0.3 eV at its one k-point. The others are averaged in, and the mean is unsound if they are the majority.", "By our own rule, a cell is partly crystallised if its cations' strongest Bragg peak is over half a perfect crystal's. Glassy ones have 0.15 to 0.4 of it, and some lie between.", "The hybrid's gaps of these glasses can miss those of real films by about 2 eV either way. Silica's is 9.9 eV against a measured 8.9 (Afanas'ev and Stesmans, 2000).", "The quick quench leaves defects in some films, such as molecules of water, or silicon with under four anions."], "this_stack": {"electron_barrier_ev": 0.123, "hole_barrier_ev": 3.806, "r2scan_gap_at_one_k_point_ev": 0.701}, "mean_of_all_stacks": {"electron_barrier_ev": 0.236, "hole_barrier_ev": 3.693, "percent_with_a_gap": 93.75}, "partly_crystallised": false, "strongest_bragg_peak_of_the_cations": 0.178, "closest_pair_across_without_hydrogen": {"atoms": "Te–O", "angstrom": 2.9}, "hydrogens_on_no_anion": 0, "oxygens_with_two_or_more_hydrogens": 0, "quench_ps": 14.4, "structure_from_learned_potential": {"lattice_angstrom": [[12.271, 0.0, 0.0], [-6.135, 10.627, 0.0], [0.0, 0.0, 24.824]], "sites_fractional": [["Mo", 0.1305, 0.64, 0.0749], ["Te", 0.7974, 0.3074, 0.0028], ["Te", 0.7968, 0.3044, 0.1473], ["Mo", 0.2971, 0.973, 0.0753], ["Te", 0.9627, 0.6398, 0.0028], ["Te", 0.9648, 0.6409, 0.1478], ["Mo", 0.1287, 0.1386, 0.0745], ["Te", 0.7925, 0.8014, 0.0048], ["Te", 0.7984, 0.8069, 0.148], ["Mo", 0.296, 0.4738, 0.0733], ["Te", 0.9624, 0.1382, 0.0021], ["Te", 0.9631, 0.139, 0.1476], ["Mo", 0.4638, 0.806, 0.0752], ["Te", 0.1288, 0.4728, 0.0016], ["Te", 0.1305, 0.4726, 0.1465], ["Mo", 0.4636, 0.3058, 0.0757], ["Te", 0.1306, 0.9724, 0.0028], ["Te", 0.1308, 0.9743, 0.1475], ["Mo", 0.6282, 0.6373, 0.0777], ["Te", 0.2972, 0.305, 0.0023], ["Te", 0.2944, 0.3081, 0.1455], ["Mo", 0.7968, 0.9723, 0.0752], ["Te", 0.4661, 0.6402, 0.0028], ["Te", 0.4591, 0.6372, 0.1475], ["Mo", 0.6308, 0.1392, 0.0743], ["Te", 0.2979, 0.8069, 0.0028], ["Te", 0.2973, 0.8063, 0.1476], ["Mo", 0.7972, 0.473, 0.0763], ["Te", 0.4629, 0.1393, 0.0027], ["Te", 0.4654, 0.1383, 0.1469], ["Mo", 0.9641, 0.8068, 0.0752], ["Te", 0.6306, 0.4727, 0.0048], ["Te", 0.6296, 0.471, 0.1495], ["Mo", 0.9636, 0.3056, 0.0747], ["Te", 0.6306, 0.9718, 0.0023], ["Te", 0.6303, 0.9731, 0.1471], ["O", 0.144, 0.5615, 0.3468], ["O", 0.7097, 0.7664, 0.3434], ["Ta", 0.6814, 0.1022, 0.7429], ["Ta", 0.5798, 0.7135, 0.6658], ["O", 0.5481, 0.4123, 0.7761], ["O", 0.1776, 0.8822, 0.5895], ["O", 0.7418, 0.5886, 0.296], ["O", 0.787, 0.8896, 0.549], ["O", 0.5478, 0.6416, 0.8421], ["Ta", 0.3125, 0.6936, 0.3576], ["O", 0.6597, 0.3617, 0.6833], ["O", 0.2914, 0.6576, 0.536], ["O", 0.8225, 0.6601, 0.4092], ["O", 0.1414, 0.0232, 0.6808], ["Ti", 0.2622, 0.1892, 0.3012], ["O", 0.2338, 0.0489, 0.7947], ["O", 0.9813, 0.1184, 0.8327], ["Ta", 0.9244, 0.9651, 0.6696], ["O", 0.5583, 0.5026, 0.3628], ["O", 0.7231, 0.9081, 0.8581], ["O", 0.6044, 0.9989, 0.2878], ["O", 0.1825, 0.857, 0.8884], ["O", 0.6015, 0.1816, 0.7766], ["O", 0.1734, 0.4312, 0.4769], ["O", 0.9563, 0.8321, 0.7103], ["Ta", 0.2382, 0.778, 0.5547], ["O", 0.4574, 0.8002, 0.7936], ["O", 0.305, 0.3387, 0.4391], ["O", 0.745, 0.1961, 0.678], ["Ti", 0.214, 0.9162, 0.3594], ["O", 0.2339, 0.8352, 0.6886], ["Ti", 0.1153, 0.2586, 0.4661], ["Ta", 0.8954, 0.9416, 0.8487], ["O", 0.0559, 0.2131, 0.3997], ["O", 0.2726, 0.0185, 0.4183], ["O", 0.744, 0.0477, 0.3888], ["O", 0.3569, 0.5601, 0.3908], ["O", 0.3992, 0.8961, 0.5826], ["O", 0.8082, 0.9963, 0.2977], ["O", 0.7831, 0.7709, 0.8061], ["O", 0.851, 0.213, 0.7666], ["Ti", 0.2383, 0.1303, 0.7355], ["O", 0.7699, 0.6755, 0.6165], ["Ti", 0.7303, 0.5227, 0.3664], ["O", 0.7551, 0.4564, 0.5954], ["Ta", 0.8024, 0.0543, 0.5625], ["Ta", 0.099, 0.8462, 0.656], ["Ta", 0.6471, 0.5777, 0.8051], ["O", 0.9219, 0.3364, 0.4259], ["O", 0.9253, 0.0806, 0.6185], ["O", 0.5054, 0.8053, 0.4912], ["Ti", 0.596, 0.721, 0.5184], ["O", 0.5304, 0.0398, 0.4403], ["O", 0.9379, 0.6717, 0.5358], ["O", 0.0067, 0.8815, 0.8165], ["Ti", 0.8209, 0.819, 0.4132], ["O", 0.806, 0.2231, 0.5724], ["Ta", 0.6052, 0.7977, 0.8044], ["O", 0.1962, 0.248, 0.7597], ["O", 0.458, 0.5738, 0.4941], ["O", 0.8532, 0.4753, 0.346], ["O", 0.5193, 0.8312, 0.3751], ["Ti", 0.9496, 0.5565, 0.5952], ["Ti", 0.5533, 0.2868, 0.7403], ["O", 0.7606, 0.6054, 0.7307], ["O", 0.7, 0.8303, 0.4469], ["Ta", 0.0868, 0.5529, 0.791], ["O", 0.684, 0.9563, 0.7583], ["O", 0.2918, 0.8299, 0.3364], ["O", 0.8136, 0.58, 0.8206], ["Ta", 0.7253, 0.1288, 0.3309], ["Ti", 0.9131, 0.7344, 0.7712], ["O", 0.9753, 0.8901, 0.6086], ["O", 0.1005, 0.5975, 0.8671], ["O", 0.559, 0.5441, 0.6643], ["Ta", 0.6288, 0.85, 0.3024], ["O", 0.1684, 0.7968, 0.489], ["Ta", 0.9579, 0.1068, 0.3381], ["O", 0.7291, 0.0448, 0.4937], ["O", 0.4518, 0.7492, 0.684], ["O", 0.3739, 0.2218, 0.2474], ["O", 0.1632, 0.1387, 0.4868], ["O", 0.9319, 0.9642, 0.3796], ["Ti", 0.9794, 0.4731, 0.3799], ["O", 0.4272, 0.7028, 0.2956], ["Ta", 0.0392, 0.2324, 0.7722], ["O", 0.938, 0.9364, 0.9153], ["Ta", 0.3582, 0.8132, 0.7329], ["O", 0.9326, 0.8374, 0.4762], ["O", 0.6301, 0.5082, 0.8774], ["O", 0.9931, 0.5776, 0.4342], ["O", 0.9005, 0.2346, 0.3187], ["Ta", 0.8882, 0.3078, 0.5019], ["O", 0.0905, 0.1456, 0.2927], ["O", 0.627, 0.7886, 0.2386], ["Ti", 0.7045, 0.5411, 0.6621], ["O", 0.9631, 0.4599, 0.5329], ["O", 0.309, 0.8829, 0.7884], ["O", 0.909, 0.4147, 0.6403], ["Ta", 0.3892, 0.428, 0.3714], ["O", 0.4553, 0.2163, 0.4769], ["O", 0.3102, 0.3711, 0.3058], ["Ta", 0.0057, 0.7286, 0.4576], ["O", 0.4002, 0.1965, 0.7129], ["Ti", 0.5256, 0.0065, 0.6242], ["O", 0.2133, 0.0199, 0.3092], ["O", 0.6565, 0.9857, 0.605], ["O", 0.6479, 0.3865, 0.4127], ["O", 0.1244, 0.644, 0.5954], ["O", 0.5668, 0.1636, 0.605], ["Ta", 0.5968, 0.2247, 0.4376], ["Ta", 0.8523, 0.7697, 0.5538], ["Ta", 0.3191, 0.5899, 0.475], ["O", 0.5942, 0.6852, 0.7458], ["O", 0.6435, 0.2045, 0.3626], ["O", 0.5581, 0.7128, 0.5903], ["Ta", 0.3035, 0.1744, 0.4442], ["O", 0.7486, 0.8582, 0.6713], ["O", 0.7174, 0.273, 0.4891], ["O", 0.293, 0.7071, 0.4313], ["O", 0.9723, 0.2069, 0.5122], ["O", 0.7024, 0.6592, 0.5154], ["Ti", 0.1709, 0.884, 0.8179], ["Ta", 0.5985, 0.9308, 0.4413], ["O", 0.9717, 0.6713, 0.6495], ["O", 0.227, 0.6396, 0.7475], ["O", 0.5069, 0.9854, 0.7007], ["O", 0.089, 0.4011, 0.8052], ["Ti", 0.9115, 0.3375, 0.7037], ["O", 0.0421, 0.3176, 0.7026], ["O", 0.3517, 0.2344, 0.3683], ["O", 0.0647, 0.8074, 0.3886], ["O", 0.0573, 0.7159, 0.785], ["O", 0.9614, 0.0711, 0.729], ["Ti", 0.724, 0.302, 0.618], ["O", 0.9416, 0.4695, 0.7495], ["H", 0.8163, 0.6032, 0.2769], ["H", 0.407, 0.6572, 0.262], ["H", 0.4308, 0.3099, 0.2406], ["H", 0.7261, 0.7114, 0.319], ["H", 0.1113, 0.5455, 0.8934], ["H", 0.1623, 0.7699, 0.8932], ["H", 0.8261, 0.5803, 0.859], ["H", 0.5647, 0.5144, 0.8961]]}, "structure_after_r2scan": {"lattice_angstrom": [[12.271, 0.0, 0.0], [-6.135, 10.627, 0.0], [0.0, 0.0, 24.824]], "sites_fractional": [["Mo", 0.0872, 0.5934, 0.0785], ["Te", 0.7565, 0.2621, 0.0057], ["Te", 0.7539, 0.259, 0.1513], ["Mo", 0.2569, 0.9282, 0.0786], ["Te", 0.9214, 0.5926, 0.0049], ["Te", 0.9225, 0.5954, 0.151], ["Mo", 0.0859, 0.0937, 0.0784], ["Te", 0.7534, 0.7584, 0.0054], ["Te", 0.7598, 0.762, 0.1499], ["Mo", 0.2562, 0.4292, 0.0786], ["Te", 0.9215, 0.0958, 0.0057], ["Te", 0.9197, 0.0925, 0.1515], ["Mo", 0.4214, 0.7593, 0.0781], ["Te", 0.0884, 0.427, 0.0065], ["Te", 0.0885, 0.4277, 0.1513], ["Mo", 0.4193, 0.2571, 0.0794], ["Te", 0.0911, 0.9291, 0.0063], ["Te", 0.0881, 0.9269, 0.1503], ["Mo", 0.5878, 0.5954, 0.0794], ["Te", 0.2545, 0.2605, 0.0065], ["Te", 0.2519, 0.2598, 0.1505], ["Mo", 0.7562, 0.9273, 0.0776], ["Te", 0.4228, 0.5939, 0.0056], ["Te", 0.4215, 0.5951, 0.1518], ["Mo", 0.5875, 0.0957, 0.0771], ["Te", 0.2545, 0.76, 0.0064], ["Te", 0.2553, 0.7603, 0.1509], ["Mo", 0.7572, 0.4276, 0.0789], ["Te", 0.4204, 0.0943, 0.0049], ["Te", 0.4224, 0.0916, 0.1514], ["Mo", 0.9229, 0.7598, 0.0769], ["Te", 0.587, 0.4259, 0.0084], ["Te", 0.5888, 0.4275, 0.1504], ["Mo", 0.9215, 0.2603, 0.079], ["Te", 0.5881, 0.9271, 0.0054], ["Te", 0.5888, 0.9295, 0.1486], ["O", 0.1523, 0.5767, 0.346], ["O", 0.725, 0.7824, 0.3437], ["Ta", 0.689, 0.1108, 0.7431], ["Ta", 0.5905, 0.7213, 0.6664], ["O", 0.5564, 0.4226, 0.7744], ["O", 0.1837, 0.8878, 0.5875], ["O", 0.7502, 0.606, 0.2958], ["O", 0.7936, 0.9, 0.5476], ["O", 0.5607, 0.6508, 0.8421], ["Ta", 0.3201, 0.7056, 0.3564], ["O", 0.6702, 0.3712, 0.6827], ["O", 0.3099, 0.6734, 0.5323], ["O", 0.8354, 0.6741, 0.4084], ["O", 0.1464, 0.0333, 0.6767], ["Ti", 0.279, 0.2074, 0.2974], ["O", 0.2413, 0.0565, 0.7887], ["O", 0.9935, 0.1282, 0.8332], ["Ta", 0.9359, 0.9745, 0.6688], ["O", 0.5677, 0.5165, 0.3639], ["O", 0.7312, 0.9198, 0.8558], ["O", 0.6146, 0.01, 0.2881], ["O", 0.2028, 0.8884, 0.8866], ["O", 0.6084, 0.1925, 0.7743], ["O", 0.1754, 0.439, 0.4772], ["O", 0.9663, 0.84, 0.7083], ["Ta", 0.2479, 0.7851, 0.5527], ["O", 0.4641, 0.8046, 0.7928], ["O", 0.3171, 0.354, 0.4405], ["O", 0.7532, 0.2028, 0.6777], ["Ti", 0.2266, 0.9329, 0.3584], ["O", 0.2428, 0.8443, 0.6874], ["Ti", 0.1247, 0.2678, 0.4666], ["Ta", 0.9022, 0.9482, 0.8484], ["O", 0.0666, 0.2278, 0.3998], ["O", 0.2912, 0.0352, 0.4169], ["O", 0.7568, 0.0688, 0.3877], ["O", 0.3575, 0.5662, 0.3895], ["O", 0.4046, 0.9025, 0.5849], ["O", 0.819, 0.0123, 0.2991], ["O", 0.7916, 0.7813, 0.8038], ["O", 0.8592, 0.2195, 0.767], ["Ti", 0.2453, 0.1411, 0.7312], ["O", 0.7795, 0.6802, 0.614], ["Ti", 0.7421, 0.5379, 0.3651], ["O", 0.7644, 0.4625, 0.5938], ["Ta", 0.812, 0.0634, 0.5627], ["Ta", 0.1079, 0.8534, 0.6543], ["Ta", 0.6574, 0.5858, 0.8053], ["O", 0.926, 0.3465, 0.4248], ["O", 0.935, 0.0906, 0.6181], ["O", 0.5385, 0.8452, 0.4982], ["Ti", 0.6081, 0.7412, 0.5194], ["O", 0.5437, 0.0557, 0.4397], ["O", 0.9445, 0.6786, 0.5334], ["O", 0.016, 0.89, 0.8154], ["Ti", 0.8359, 0.8366, 0.4118], ["O", 0.8139, 0.2322, 0.5738], ["Ta", 0.6138, 0.8051, 0.8042], ["O", 0.2044, 0.2576, 0.7579], ["O", 0.4728, 0.5986, 0.489], ["O", 0.8638, 0.4899, 0.344], ["O", 0.5325, 0.8452, 0.3779], ["Ti", 0.957, 0.56, 0.5923], ["Ti", 0.5593, 0.2963, 0.7384], ["O", 0.7713, 0.6157, 0.7301], ["O", 0.7187, 0.8539, 0.4453], ["Ta", 0.0924, 0.5587, 0.7906], ["O", 0.6895, 0.9627, 0.756], ["O", 0.3044, 0.845, 0.337], ["O", 0.827, 0.5931, 0.8198], ["Ta", 0.7385, 0.1459, 0.3278], ["Ti", 0.924, 0.7453, 0.7705], ["O", 0.981, 0.8975, 0.6066], ["O", 0.0946, 0.5981, 0.8654], ["O", 0.5702, 0.5521, 0.6635], ["Ta", 0.6392, 0.8633, 0.3036], ["O", 0.1785, 0.8057, 0.4872], ["Ta", 0.9719, 0.1246, 0.3366], ["O", 0.7562, 0.0792, 0.4918], ["O", 0.4621, 0.7574, 0.6837], ["O", 0.4072, 0.2409, 0.2541], ["O", 0.1733, 0.1483, 0.4855], ["O", 0.9474, 0.9817, 0.3795], ["Ti", 0.9866, 0.483, 0.3779], ["O", 0.4377, 0.717, 0.297], ["Ta", 0.047, 0.2397, 0.773], ["O", 0.9318, 0.9296, 0.9148], ["Ta", 0.3663, 0.8196, 0.7323], ["O", 0.9447, 0.8493, 0.4757], ["O", 0.6438, 0.5144, 0.8758], ["O", 0.0025, 0.5878, 0.4325], ["O", 0.9167, 0.252, 0.3183], ["Ta", 0.8917, 0.3083, 0.4997], ["O", 0.1026, 0.161, 0.2912], ["O", 0.6336, 0.7971, 0.2412], ["Ti", 0.7152, 0.5489, 0.6614], ["O", 0.9648, 0.4619, 0.5313], ["O", 0.3213, 0.8939, 0.787], ["O", 0.9189, 0.4243, 0.6397], ["Ta", 0.3984, 0.4383, 0.3706], ["O", 0.4677, 0.2324, 0.4767], ["O", 0.3213, 0.3848, 0.3048], ["Ta", 0.0158, 0.7393, 0.4558], ["O", 0.4077, 0.2093, 0.7085], ["Ti", 0.5335, 0.0137, 0.6245], ["O", 0.2261, 0.0366, 0.309], ["O", 0.665, 0.9933, 0.6042], ["O", 0.6619, 0.4015, 0.4114], ["O", 0.1338, 0.648, 0.5911], ["O", 0.574, 0.1708, 0.6052], ["Ta", 0.6074, 0.2392, 0.4366], ["Ta", 0.862, 0.7774, 0.5518], ["Ta", 0.3236, 0.5943, 0.4714], ["O", 0.6019, 0.6909, 0.7454], ["O", 0.6552, 0.218, 0.3615], ["O", 0.5677, 0.7196, 0.5906], ["Ta", 0.3157, 0.1888, 0.4438], ["O", 0.7594, 0.864, 0.6707], ["O", 0.7232, 0.2844, 0.49], ["O", 0.3079, 0.7208, 0.4309], ["O", 0.986, 0.2183, 0.5137], ["O", 0.7121, 0.6748, 0.513], ["Ti", 0.1821, 0.8945, 0.8159], ["Ta", 0.617, 0.9517, 0.4404], ["O", 0.984, 0.6789, 0.6469], ["O", 0.2336, 0.6483, 0.7466], ["O", 0.5152, 0.9936, 0.7003], ["O", 0.098, 0.4085, 0.8037], ["Ti", 0.9192, 0.3439, 0.703], ["O", 0.0474, 0.3215, 0.7012], ["O", 0.3585, 0.2485, 0.3681], ["O", 0.0771, 0.8236, 0.3883], ["O", 0.0686, 0.7277, 0.7829], ["O", 0.9691, 0.0783, 0.7289], ["Ti", 0.7325, 0.3074, 0.6165], ["O", 0.9473, 0.4754, 0.7492], ["H", 0.8175, 0.6192, 0.2716], ["H", 0.4195, 0.6729, 0.2628], ["H", 0.4694, 0.3186, 0.2365], ["H", 0.7385, 0.7258, 0.3187], ["H", 0.0921, 0.5434, 0.8941], ["H", 0.204, 0.8173, 0.9033], ["H", 0.8418, 0.5918, 0.858], ["H", 0.581, 0.5161, 0.8986]]}, "definitions": "The barrier for holes is the channel's valence edge less the insulator's, and that for electrons is the insulator's conduction edge less the channel's. By our own rule, the glass's valence edge passes over one filled level for every 20 anions, which in oxides usually puts it 0.2 to 0.7 eV under the highest, and with nitrogen can put it further. Its conduction edge passes over up to as many empty levels that are spread over fewer than ten atoms.", "run_times": ["r²SCAN and HSE06 on the channel in our DFT code, 2 runs (3 to 12 atoms): 17 to 235 s each on 16 vCPUs (AMD EPYC, Intel Xeon).", "melt, quench and vibrations of the glass with PET-MAD, 6 runs (99 atoms): 1,526 to 2,087 s each on 4 vCPUs (AMD EPYC).", "r²SCAN relaxation of the glass in our DFT code, 6 runs (99 atoms): 142 to 1,364 s each on 16 vCPUs (AMD EPYC, Intel Xeon).", "levels of the glass in our DFT code, once with HSE06 and twice with dielectric-dependent PBE0, 6 runs (99 atoms): 264 to 452 s each on 16 vCPUs (AMD EPYC, Intel Xeon).", "melt and quench of the film with PET-MAD, 16 runs (144 atoms): 1,067 to 2,737 s each on 4 vCPUs (AMD EPYC, Intel Xeon).", "relaxation of the sheet on the film with PET-MAD and D3, 16 runs (180 atoms): 475 to 878 s each on 4 vCPUs (AMD EPYC).", "r²SCAN+rVV10 relaxation of the stack in our DFT code, 16 runs (180 atoms): 129 to 225 s each on 16 vCPUs (AMD EPYC, Intel Xeon)."]}